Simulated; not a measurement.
{"formula": "BiF3", "space_group": "P6_3/mmc", "property": "effective masses", "method": {"name": "r²SCAN without spin–orbit coupling or phonons, as the bare bands' conductivity masses, averaged over each edge's carriers at 300 K", "program": "The DFT code and BoltzTraP2 26.3.1", "known_error": "Without spin–orbit coupling, masses in compounds of Tl, Pb, Bi, Po or At can be far off, and in our tests on two lead chalcogenides were about four times the measured ones or more."}, "notes": ["A carrier's mass is the harmonic mean over directions.", "The distance to the next band is the least at one k-point, among the states within 0.1 eV of the edge.", "Spin–orbit coupling on its heavy atoms can change the masses markedly.", "Coordinates of k are in the reciprocal axes of the conventional cell.", "The remaining notes are on the crystal's structure and ground state.", "Without spin–orbit coupling, the gap in r²SCAN of a compound of Pb, Bi or Po can be far wider than the real one, as it is in PbTe and Bi₂Te₃.", "With spin–orbit coupling a gap in r²SCAN is usually too narrow, so it needn't be nearer the real one than the gap without."], "caution": "Some of these results are doubtful; see the notes after them.", "values": {"electron_mass_mₑ": 2.2, "electron_masses_by_direction_mₑ": {"in the ab plane": 1.8, "along c": 3.4}, "electron_density_of_states_mass_mₑ": 9.0, "effective_density_of_conduction_states_at_300_K_per_cm3": 6.7e+20, "conduction_bottom_at": "near k = (0.5, 0, 0.36)", "distance_to_the_next_conduction_band_eV": 0.0, "hole_mass_mₑ": 1.7, "hole_masses_by_direction_mₑ": {"in the ab plane": 12, "along c": 0.62}, "hole_density_of_states_mass_mₑ": 19, "effective_density_of_valence_states_at_300_K_per_cm3": 2e+21, "valence_top_at": "near k = (0.5, 0, 0.47)", "distance_to_the_next_valence_band_eV": 0.0}, "structure": {"cell": {"a": 4.079, "c": 7.155}, "sites": [["Bi", "2c", "1/3", "2/3", 0.25], ["F", "2b", 0, 0, 0.25], ["F", "4f", "1/3", "2/3", 0.5781]], "relaxed_in": "r²SCAN", "starting_structure": "a calculated one from the Open Quantum Materials Database"}, "ground_state": {"method": "r²SCAN", "program": "dft", "energy_above_hull_meV_per_atom": 40, "magnetic_order": "none"}, "notes_on_the_results": {"notes": ["A check of the slopes at some points suggests that the interpolation makes the holes about 10% too light.", "The remaining notes are on the crystal's structure and ground state.", "The crystal lies 40 meV per atom above another structure of this formula, in space group Pnma."]}, "run_times": {"this_property": ["r²SCAN single point with band energies, 5 runs (8 atoms, 144 k-points): from 5 s (bands at 2 k-points) to 18 s (bands at 270 k-points) on 4 vCPUs (Intel Xeon), summing to 53 s.", "r²SCAN single point with band energies, 2 runs (8 atoms, 144 k-points, bands at 320 k-points): 6 to 7 s each on 16 vCPUs (Intel Xeon).", "BoltzTraP2, band interpolation and Boltzmann transport (8 atoms, 4 bands, 773 irreducible k-points): 57 s on 4 vCPUs (AMD EPYC).", "Together these used 11 vCPU-minutes."]}}